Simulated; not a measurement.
{"formula": "Cs3Ca2F7", "space_group": "I4/mmm", "property": "elastic stiffness", "method": {"name": "r²SCAN, from the stresses under strains of about 1% with the atoms relaxed, at 0 K", "program": "dft", "known_error": "In our tests of r²SCAN on semiconductors and insulators without moments, the bulk modulus was typically 6% from the measured one (167 crystals), and the shear modulus 4%, mostly too high (57)."}, "notes": ["The constants are the independent ones, in Voigt's notation, with x along a and y in the plane of a and b.", "The first three moduli are a polycrystal's, as Hill's means of Reuss's and Voigt's bounds, and they give the sound speeds and the Debye temperature. The hydrostatic bulk modulus is a single crystal's, in the limit of zero pressure. The minimum conductivity is Cahill's estimate of what vibrations alone would carry in the same solid fully disordered, at high temperature, and isn't the crystal's.", "An elastically stable crystal can still have unstable vibrations.", "The remaining notes are on the crystal's structure and ground state.", "The gap of a halide in r²SCAN is typically 25 to 35% too narrow, by our tests."], "structure": {"cell": {"a": 4.504, "c": 23.889}, "sites": [["Cs", "2a", 0, 0, 0], ["Cs", "4e", 0, 0, 0.1871], ["Ca", "4e", 0, 0, 0.4049], ["F", "2b", 0, 0, 0.5], ["F", "4e", 0, 0, 0.3112], ["F", "8g", 0, 0.5, 0.0948]], "relaxed_in": "r²SCAN", "starting_structure": "a calculated one, made by putting other elements into a structure from the Materials Project or the Crystallography Open Database and relaxing it with the learned potential PET-OMat"}, "values": {"bulk_modulus_GPa": 43.0, "shear_modulus_GPa": 20.0, "young_modulus_GPa": 51.9, "poisson_ratio": 0.3, "elastically_stable": true, "elastic_constants_GPa": {"C11": 90.3, "C12": 21.5, "C13": 22.3, "C33": 75.4, "C44": 12.4, "C66": 20.4}, "density_g_per_cm3": 4.19, "hydrostatic_bulk_modulus_GPa": 42.9, "bulk_modulus_bounds_GPa": [42.9, 43.1], "shear_modulus_bounds_GPa": [18.2, 21.7], "universal_anisotropy_index": 0.95, "bulk_over_shear_modulus": 2.15, "young_moduli_along_x_y_z_GPa": [81.1, 81.1, 66.5], "linear_compressibilities_along_x_y_z_per_TPa": [7.14, 7.14, 9.04], "longitudinal_sound_speed_km_per_s": 4.07, "transverse_sound_speed_km_per_s": 2.18, "mean_sound_speed_km_per_s": 2.44, "debye_temperature_K": 266, "minimum_lattice_thermal_conductivity_W_per_m_K": 0.63}, "ground_state": {"method": "r²SCAN", "program": "dft", "energy_above_hull_meV_per_atom": 0, "magnetic_order": "none"}, "run_times": {"this_property": ["r²SCAN relaxation in a fixed cell for the elastic constants, 4 runs (12 atoms, 100 k-points): from 12 s (4 steps) to 21 s (5 steps) on 4 vCPUs, summing to 65 s.", "r²SCAN relaxation in a fixed cell for the elastic constants (12 atoms, 100 k-points, 4 steps): 6 s on 16 vCPUs (AMD EPYC).", "Together these used 5.9 vCPU-minutes."]}}